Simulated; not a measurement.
{"formula": "Zr3SbS8", "space_group": "R-3m", "property": "relaxed structure and formation energy", "method": {"name": "r²SCAN+rVV10", "program": "dft", "known_error": "On layered crystals in our tests, it missed measured formation enthalpies by 0.08 eV per atom and volumes by 1.9% on average. Its competing phases and elements may have used any of our builds. Put on one zero, their energies agreed within 0.13 meV per atom in nine of ten, but about one magnetic run in fifty ended in another state."}, "notes": ["A learned potential took the relaxation's first steps, and DFT finished it. No distortion of lower symmetry was looked for, except any that an order of spins or orbitals brings, so the crystal may be unstable against one.", "The values with spin–orbit coupling rest on a further run, with no atom moved. All the others leave it out.", "The hull is built from a list of measured and predicted phases of these elements, in the same method. Most of those were relaxed by a learned potential and then loosely by DFT, which in a few left the potential's cell as it was.", "In our tests the cohesive energies of 22 transition metals missed by 0.4 eV per atom on average, and a compound carries its elements' errors in proportion.", "The states at the Fermi level are averaged over about 0.1 eV.", "A label such as S1 counts that element's sites, in the structure's order.", "Our list of phases has no other structure of this formula, so none was compared."], "values": {"formation_energy_eV_per_atom": -1.372, "energy_above_hull_meV_per_atom": 57, "cohesive_energy_eV_per_atom": 5.15, "band_gap_eV": 0.0, "states_at_fermi_level_per_eV_per_atom": 0.15, "unenhanced_sommerfeld_coefficient_mJ_per_K2_per_mol_of_atoms": 0.36, "density_g_per_cm3": 3.82, "volume_Å3_per_atom": 23.6, "magnetic_order": "none", "formation_energy_with_spin_orbit_eV_per_atom": -1.369, "band_gap_with_spin_orbit_eV": 0.0, "states_at_fermi_level_with_spin_orbit_per_eV_per_atom": 0.15, "dimensions_of_bonding": 2, "is_polar": false, "nearest_neighbours_Å": {"Zr–S": 2.57, "Sb–S": 2.59}, "neighbours": {"Zr": "6 S at 2.57 Å [ZrS₆ octahedron]", "Sb": "6 S at 2.59 Å [SbS₆ octahedron]", "S1": "3 Zr at 2.57 Å", "S2": "2 Zr at 2.57 Å and 1 Sb at 2.59 Å"}, "shortest_distances_of_other_pairs_Å": {"Zr–Zr": 3.71, "Zr–Sb": 3.71}, "lowest_mixture_of_other_formulas": [{"formula": "ZrS2", "space_group": "P-3m1", "share_of_atoms": 0.625, "formation_energy_eV_per_atom": -1.796, "structure_is_from": "the Materials Project"}, {"formula": "Sb2S3", "space_group": "Pnma", "share_of_atoms": 0.208, "formation_energy_eV_per_atom": -0.319, "structure_is_from": "the Materials Project"}, {"formula": "ZrS3", "space_group": "P2_1/m", "share_of_atoms": 0.167, "formation_energy_eV_per_atom": -1.439, "structure_is_from": "the Materials Project"}], "energy_above_that_mixture_meV_per_atom": 57}, "structure": {"cell": {"a": 7.419, "c": 17.821}, "sites": [["Zr", "9d", 0.5, 0, 0.5], ["Sb", "3b", 0, 0, 0.5], ["S", "6c", 0, 0, 0.2468], ["S", "18h", 0.1656, 0.8344, 0.086]], "relaxed_in": "r²SCAN+rVV10", "before_relaxation": {"source": "a calculated one from the Alexandria database", "space_group": "C2/m", "cell": {"a": 12.926, "b": 7.465, "c": 8.059, "beta": 122.92}, "sites": [["Zr", "2a", 0, 0, 0], ["Zr", "4e", 0.25, 0.25, 0], ["Sb", "2b", 0, 0.5, 0], ["S", "4i", 0.2389, 0, 0.2129], ["S", "4i", 0.2592, 0, 0.7855], ["S", "8j", 0.0112, 0.2479, 0.7856]]}}, "notes_on_the_results": {"notes": ["The crystal's relaxation began in space group C2/m with 12 atoms in the primitive cell, and ended within 0.03 Å of the higher symmetry of space group R-3m.", "Through its 6 S, Zr shares edges with 4 Zr and 2 Sb. Through its 6 S, Sb shares edges with 6 Zr.", "The strongest bonds, judged by their lengths, form layers, and the shortest contact between those is S–S at 3.73 Å.", "The formation energy is relative to ω-Zr (lower in r²SCAN+rVV10 than its usual form), rhombohedral Sb and orthorhombic S₈.", "No lower state came from starting with parallel spins. The first, coarse run had moments, which died in the relaxation.", "Its Fermi level lies about 0.4 eV below a gap of about 0.5 eV, with 1 hole between them for every 12 atoms."]}, "run_times": {"relaxation_and_ground_state": ["The learned potential PET-MAD, first guess at the structure, which DFT may not use (12 atoms): 11 s on 4 vCPUs (AMD EPYC).", "r²SCAN+rVV10 single point (12 atoms, 3×3×3 k-mesh, spin-polarised): 13 s on 4 vCPUs (AMD EPYC).", "r²SCAN+rVV10 single point, 3 runs (12 atoms, 5×5×5 k-mesh, light settings): from 5 s to 12 s (spin-polarised) on 16 vCPUs (AMD EPYC), summing to 26 s.", "r²SCAN+rVV10 relaxation, 3 runs (12 atoms): from 15 s (7×7×7 k-mesh, 2 steps) to 31 s (5×5×5 k-mesh, spin-polarised, 8 steps) on 16 vCPUs (AMD EPYC), summing to 68 s.", "r²SCAN+rVV10 single point with band energies (12 atoms, 168 k-points, bands at 239 k-points): 16 s on 16 vCPUs (AMD EPYC).", "r²SCAN+rVV10 single point with density of states (12 atoms, 4×4×4 k-mesh, 8×8×8 k-mesh for the density of states): 9 s on 16 vCPUs (AMD EPYC).", "r²SCAN+rVV10+SOC single point with density of states (12 atoms, 4×4×4 k-mesh, 8×8×8 k-mesh for the density of states): 42 s on 16 vCPUs (AMD EPYC).", "Together these used 45 vCPU-minutes."]}}